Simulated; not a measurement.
{"formula": "Sr2In3Ge2", "space_group": "C2/m", "property": "Bader charges", "method": {"name": "r²SCAN, with Bader's analysis of the density", "program": "our DFT code", "known_error": "In our tests on over 100 crystals, our DFT code's and VASP's mean charges of an element differed by 0.01 e in the median, and by about 0.3 e at most, in perchlorates, where our DFT code's match a calculation with all the electrons."}, "notes": ["Sites are numbered by element in the order of the structure's list, and are given only where an element's atoms differ by 0.05 e or more.", "A Bader charge is not an oxidation state: in a salt it's usually smaller, and in an alloy it also counts how the atoms share the space.", "Our own script averages the atoms' charges, and gives any maximum of the density on a bond between two like atoms of a non-metal or metalloid to those atoms.", "Electrons between the atoms, as in an electride, count as an atom's unless the density has a maximum there."], "values": {"mean_charges_e": {"Sr": 1.32, "In": -0.21, "Ge": -1.01}, "charges_of_unlike_sites_e": {"In1": -0.25, "In2": -0.19}, "mean_basin_volumes_Å3": {"Sr": 20.1, "In": 29.7, "Ge": 29.7}}, "structure": {"cell": {"a": 11.289, "b": 4.558, "c": 7.456, "beta": 100.38}, "sites": [["Sr", "4i", 0.376, 0, 0.6696], ["In", "2a", 0, 0, 0], ["In", "4i", 0.3138, 0, 0.1374], ["Ge", "4i", 0.0877, 0, 0.6291]], "relaxed_in": "r²SCAN", "starting_structure": "a calculated one from the Alexandria database"}, "ground_state": {"method": "r²SCAN", "program": "our DFT code", "energy_above_hull_meV_per_atom": 88, "magnetic_order": "none"}, "run_times": {"this_property": ["Our DFT code, r²SCAN single point with Bader charges (7 atoms, 576 k-points): 13 s on 16 vCPUs (AMD EPYC)."]}}